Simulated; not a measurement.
{"material": "amorphous Si₀.₇Ti₀.₃O₂ on 4H-SiC", "family": "amorphous insulators on GaN and silicon carbide", "design": {"channel": "4H-SiC", "host": "Si", "guest": "Ti", "share": 0.3, "nitrogen": 0}, "what": "band alignment of amorphous Si₀.₇Ti₀.₃O₂ on 4H-SiC(0001)", "method": "The line-up is the mean of 10 stacks in r²SCAN, and the insulator's edges are the median of 6 vibrating cells in dielectric-dependent PBE0. All were quenched with the learned potential PET-MAD. The channel's edges are HSE06's, with spin–orbit coupling. The code is our DFT code, but for the channel's lattice and spin–orbit shift and the permittivity, which are VASP's. The interfaces are abrupt, with no interlayer. A stack has a gap if r²SCAN gives it over 0.3 eV at its one k-point. The others are averaged in, and the barriers are unsound if they are the majority. The optical permittivity is from r²SCAN in VASP.", "check_against_measurements": {"summary": "Barriers for holes were compared with 18 photoemission values from three groups, mostly of simple oxides on GaN. A change of insulator within one group's values was 0.63 eV off, against 1.03 eV for predicting no change, but among the metal oxides alone it was hardly better than predicting no change. Barriers for electrons failed the same check (1.6 eV off, no better than no change), and oxynitrides, the interface's own dipole and the other properties are unchecked.", "properties": {"barrier for holes": {"bar": "missed, with an error in a change of 0.63 eV, where 0.5 was allowed and predicting no change gives 1.03", "least_change_taken_as_resolved": "0.65 eV"}}, "failed": {"barrier for electrons": "an error in a change of 1.63 eV, against a bar of 0.50 and 1.60 for predicting no change"}}, "known_limit": "Against 12 measured cases on GaN and SiC, ten of this method's conduction edges were within about 0.8 eV, as often high as low. MgO's was about 3 eV too low, and that of an oxide of Al and Ti 1.5 eV too high. So a change in the barrier for electrons between insulators was no better than predicting none.", "caveats": ["By our own rule, a cell is partly crystallised if its cations' strongest Bragg peak is over half a perfect crystal's. Glassy ones have 0.15 to 0.4 of it, and some lie between.", "The hybrid's gaps of these glasses can miss those of real films by about 2 eV either way. Silica's is 9.9 eV against a measured 8.9 (Afanas'ev and Stesmans, 2000), and MgO's barriers on GaN are 2.3 eV for holes and 0.1 for electrons, against a measured 1.2 and 2.8 (Supardan and colleagues, 2019)."], "against_photoemission": "This very pair wasn't compared. In the check's SiO₂ on 4H-SiC, the insulator's conduction edge over the channel's valence edge is 0.13 eV above one group's measured value, and the barrier for holes is 0.88 eV above one group's measured value. This design may miss by another amount.", "percent_of_stacks_with_a_gap": 100.0, "channel_gap_ev": 3.137, "values": {"electron_barrier_ev": 1.079, "hole_barrier_ev": 2.996, "insulator_gap_ev": 7.212, "density_g_cm3": 2.359, "optical_permittivity": 2.533}, "standard_errors_of_sampling": {"electron_barrier_ev": 0.201, "hole_barrier_ev": 0.161, "insulator_gap_ev": 0.155, "density_g_cm3": 0.018, "optical_permittivity": 0.032}, "partly_crystallised_but_counted_with_the_rest": {"stacks": "0 of 10", "cells_of_the_glass": "0 of 6"}, "definitions": "The barrier for holes is the channel's valence edge less the insulator's, and that for electrons is the insulator's conduction edge less the channel's. By our own rule, the glass's valence edge passes over one filled level for every 20 anions, which in oxides usually puts it 0.2 to 0.7 eV under the highest, and with nitrogen can put it further. Its conduction edge passes over up to as many empty levels that are spread over fewer than ten atoms.", "run_times": ["r²SCAN and HSE06 on the channel's crystal in our DFT code (8 atoms): 8 s on 16 vCPUs (Intel Xeon).", "melt, quench and vibrations of the glass with PET-MAD, 6 runs (111 atoms): 951 to 2,157 s each on 4 vCPUs (AMD EPYC, Intel Xeon).", "r²SCAN relaxation of the glass in our DFT code, 6 runs (111 atoms): 108 to 285 s each on 16 vCPUs (AMD EPYC).", "levels of the glass in our DFT code, once with HSE06 and twice with dielectric-dependent PBE0, 6 runs (111 atoms): 272 to 908 s each on 16 vCPUs (AMD EPYC, Intel Xeon).", "melt and quench of the insulator on the channel with PET-MAD, 10 runs (282 atoms): 1,135 to 5,177 s each on 16 vCPUs (AMD EPYC).", "r²SCAN relaxation of the stack in our DFT code, 10 runs (378 atoms): 194 to 346 s each on 16 vCPUs (AMD EPYC, Intel Xeon)."]}